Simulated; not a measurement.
{"material": "amorphous Hf₅₄Y₄₆ oxide", "nominal_atomic_percent": {"Hf": 19.49, "O": 63.9, "Y": 16.61}, "how_its_cells_were_made": "The learned potential PET-MAD-S 1.6 cooled 6 melts of about 97 atoms (starting temperature 4400 to 4500 K) at 98 to 860 K/ps, with its pressure corrected to DFT's, to 45% of their starting temperature, and then to 300 K in a few ps. VASP, in r²SCAN+rVV10 without spin, then relaxed each glass's atoms and volume at 0 K. Springs kept the hot anions from pairing. So fast a quench leaves more disorder than a real glass has, and the composition may really crystallise or unmix.", "cell": "Number 5 of 6. One cell's values scatter about the glass's.", "atoms_in_the_cell": {"Hf": 19, "O": 62, "Y": 16}, "structure": {"method": "A learned potential's quench, last relaxed in r²SCAN+rVV10 by our DFT code.", "cubic_cell_side_angstrom": 10.727, "positions_angstrom": {"Hf": [[8.89, 8.97, 8.71], [5.92, 10.15, 9.4], [3.36, 7.83, 6.96], [0.64, 5.88, 6.9], [0.72, 5.25, 1.91], [5.75, 6.82, 8.81], [10.57, 9.51, 1.37], [0.18, 8.29, 4.15], [1.99, 2.75, 4.89], [8.3, 6.78, 6.18], [3.91, 4.06, 2.52], [8.46, 3.73, 2.04], [7.67, 1.73, 7.48], [3.17, 6.63, 4.06], [5.89, 3.53, 9.9], [3.12, 10.12, 3.78], [9.39, 3.87, 5.01], [2.14, 10.6, 9.99], [5.42, 1.5, 4.57]], "O": [[9.51, 8.49, 10.67], [9.58, 8.24, 2.66], [2.09, 1.82, 9.09], [7.29, 2.83, 0.54], [1.9, 6.18, 0.43], [0.73, 3.98, 5.99], [6.98, 5.44, 9.97], [3.93, 2.72, 5.7], [9.99, 2.87, 1.1], [2.84, 10.07, 8.05], [1.57, 7.47, 7.93], [1.55, 8.84, 0.25], [1.65, 1.41, 6.43], [4.26, 6.18, 7.51], [9.92, 5.67, 0.48], [6.85, 6.0, 7.34], [6.01, 0.35, 7.47], [7.33, 7.88, 4.69], [4.15, 5.99, 2.23], [7.94, 8.67, 7.02], [5.35, 1.47, 9.64], [7.07, 3.44, 8.24], [10.27, 6.99, 5.55], [4.5, 7.8, 5.23], [7.78, 5.2, 4.91], [9.27, 2.02, 6.23], [1.99, 3.74, 1.32], [9.1, 0.11, 2.1], [7.08, 0.16, 4.58], [2.79, 0.83, 0.87], [3.41, 8.39, 2.88], [8.02, 0.11, 8.93], [7.39, 5.35, 2.01], [7.01, 8.29, 9.67], [6.75, 10.67, 0.58], [10.16, 9.79, 5.27], [1.27, 6.82, 3.11], [2.29, 6.27, 5.82], [2.77, 1.48, 3.48], [5.01, 10.64, 2.96], [1.07, 9.97, 2.95], [4.71, 5.12, 4.45], [4.37, 6.22, 10.11], [4.38, 3.66, 8.46], [0.25, 0.42, 0.22], [8.23, 2.72, 3.71], [5.29, 2.65, 2.94], [2.28, 4.45, 3.68], [6.52, 2.49, 5.94], [4.23, 0.02, 5.44], [5.09, 8.6, 7.93], [9.97, 4.71, 3.23], [0.21, 2.23, 3.98], [0.84, 4.78, 8.69], [9.39, 4.89, 6.85], [9.53, 6.93, 8.35], [4.2, 9.71, 10.43], [4.44, 3.53, 0.59], [9.29, 2.47, 8.91], [2.06, 8.87, 5.22], [10.69, 9.8, 8.58], [6.36, 7.87, 1.85]], "Y": [[8.77, 1.22, 0.05], [5.39, 4.41, 6.47], [8.85, 4.73, 8.98], [0.44, 2.64, 7.88], [9.28, 0.77, 4.29], [3.63, 7.73, 0.82], [4.89, 1.19, 1.13], [1.02, 10.08, 6.77], [2.82, 4.48, 9.95], [7.06, 9.72, 2.55], [6.11, 9.31, 5.94], [7.95, 6.97, 0.68], [6.31, 6.36, 3.53], [3.84, 1.42, 7.57], [1.06, 1.77, 1.86], [0.51, 7.17, 9.86]]}}, "density": {"method": "The volume that VASP's r²SCAN+rVV10 gave after the learned potential's quench.", "known_error": "It was 4% from the measured density (root mean square) in 45 oxide glasses and dense films.", "g_per_cm3": 7.81}, "thermal_conductivity": {"method": "Calculated by the harmonic theory of Allen and Feldman, in r²SCAN+rVV10 without spin, by our plane-wave PAW DFT code. That relaxed the cell's atoms again at its volume, to 0.003 eV/Å, and found its force constants by perturbation theory, at 500 eV and Γ. They were interpolated to 4×4×4 wavevectors, with the long-ranged forces of the Born charges. A mode's diffusivity sums its couplings to the others by the heat flux, and we gave that sum's delta function a Gaussian's standard deviation of 1.1 meV, which is four spacings of the lower half of the modes. The modes have Bose–Einstein statistics, and the structure is frozen at every temperature. Anharmonicity, the long free paths of sound waves, any electrons' heat and a film's interfaces are left out.", "known_error": "It usually reads low, and it failed its check on films. For about 55 bulk oxide glasses at room temperature, it gave a median 0.8 of the measured value, and 0.65 to 1.1 for eight in ten. About a quarter of those were measured as diffusivities, which we multiplied by our own heat capacities. For 19 oxide and nitride films the median was 0.8 too, but that range was 0.5 to 1.6, and it predicted the changes between one laboratory's films no better than assuming none. In–Zn and In–Ga–Zn oxides read 0.45 to 0.75, and no oxide of Hf or Zr could be checked. Other temperatures are nearly unchecked, and the cold values can be much lower still, as Si₃N₄'s was at 100 K.", "at_300_k_w_per_m_k": 0.885, "along_x_y_and_z_at_300_k_w_per_m_k": [0.866, 0.882, 0.908], "by_temperature_w_per_m_k": {"100 K": 0.447, "150 K": 0.617, "200 K": 0.741, "250 K": 0.826, "300 K": 0.885, "400 K": 0.957, "500 K": 0.996, "600 K": 1.02}}, "dielectric_response": {"method": "Perturbation theory in r²SCAN+rVV10 by our DFT code, on a shifted 2×2×2 mesh, with the ions' part from the harmonic modes at Γ. One soft mode can dominate that part in a cell.", "known_error": "These weren't themselves checked against measurements. In 356 oxide cells both constants were a median 2% above those of a method in VASP, whose static constant erred by about 25% against measured oxides. That one was 1.6 to 1.8 times too high for five of nine films with much La or Zr, and only 0.4 to 0.6 of the four highest measured constants, those of Nb₂O₅, SrTa₂O₆, LaLuO₃ and a bismuth borate.", "electronic_dielectric_constant": 4.28, "static_dielectric_constant": 22.3, "mean_born_charges_e": {"Hf": 4.91, "O": -2.49, "Y": 3.84}}, "notes_on_the_results": {"remarks": ["2 of the 6 melts showed Bragg peaks at first, and ended amorphous only when cooled again, faster."]}, "run_times": ["r²SCAN+rVV10 relaxation, perturbation theory with a field and Allen–Feldman sums in our DFT code (97 atoms): 736 s on 16 vCPUs (AMD EPYC)."]}